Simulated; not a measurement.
{"formula": "LiSrSb", "space_group": "Pnma", "property": "Bader charges", "method": {"name": "r²SCAN+rVV10, with Bader's analysis of the density", "program": "our DFT code", "known_error": "In our tests on over 100 crystals, our DFT code's and VASP's mean charges of an element differed by 0.01 e in the median, and by about 0.3 e at most, in perchlorates, where our DFT code's match a calculation with all the electrons."}, "notes": ["A Bader charge is not an oxidation state: in a salt it's usually smaller, and in an alloy it also counts how the atoms share the space.", "Our own script averages the atoms' charges, and gives any maximum of the density on a bond between two like atoms of a non-metal or metalloid to those atoms.", "The values leave out spin–orbit coupling.", "The remaining notes are on the crystal's structure and ground state.", "Without spin–orbit coupling, a narrow gap in r²SCAN+rVV10 of a compound of Sb, Te, Hg or Tl can be too wide as well as too narrow.", "With spin–orbit coupling a gap in r²SCAN+rVV10 is usually too narrow, so it needn't be nearer the real one than the gap without."], "structure": {"cell": {"a": 8.026, "b": 4.814, "c": 8.43}, "sites": [["Li", "4c", 0.1588, 0.25, 0.0757], ["Sr", "4c", 0.0033, 0.25, 0.7079], ["Sb", "4c", 0.2767, 0.25, 0.4067]], "relaxed_in": "r²SCAN+rVV10", "starting_structure": "a measured one from the Crystallography Open Database"}, "values": {"mean_charges_e": {"Li": 0.86, "Sr": 1.38, "Sb": -2.24}, "mean_basin_volumes_Å3": {"Li": 4.1, "Sr": 21.2, "Sb": 56.2}}, "ground_state": {"method": "r²SCAN+rVV10", "program": "our DFT code", "energy_above_hull_meV_per_atom": 0, "magnetic_order": "none"}, "run_times": {"this_property": ["Our DFT code, r²SCAN+rVV10 single point with Bader charges (12 atoms, 128 k-points): 29 s on 4 vCPUs (AMD EPYC)."]}}